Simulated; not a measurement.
{"formula": "Cs2PbThS4", "space_group": "P2/m", "property": "effective masses", "method": {"name": "r²SCAN+rVV10 without spin–orbit coupling or phonons, as the bare bands' conductivity masses, averaged over each edge's carriers at 300 K", "program": "The DFT code and BoltzTraP2 26.3.1", "known_error": "We have no test on the bands of thorium, whose masses depend strongly on the functional."}, "notes": ["A carrier's mass is the harmonic mean over directions.", "The distance to the next band is the least at one k-point, among the states within 0.1 eV of the edge.", "In reality an actinide's 5f bands are much changed by spin–orbit coupling and by correlation, which are left out, so the figures for any edge that is made of them are only a rough guide.", "Coordinates of k are in the reciprocal axes of the conventional cell."], "caution": "The crystal's structure or ground state is in some doubt; see the notes after the results.", "structure": {"cell": {"a": 7.428, "b": 4.267, "c": 8.355, "beta": 106.88}, "sites": [["Cs", "1a", 0, 0, 0], ["Cs", "1e", 0.5, 0.5, 0], ["Pb", "1f", 0, 0.5, 0.5], ["Th", "1g", 0.5, 0, 0.5], ["S", "2m", 0.253, 0, 0.6912], ["S", "2n", 0.287, 0.5, 0.312]], "relaxed_in": "r²SCAN+rVV10", "starting_structure": "a calculated one from the Alexandria database"}, "values": {"electron_mass_mₑ": 0.71, "electron_masses_by_direction_mₑ": {"along b": 0.46, "along [101]": 0.58, "at 6° from [10−1]": 2.8}, "electron_density_of_states_mass_mₑ": 0.87, "effective_density_of_conduction_states_at_300_K_per_cm3": 2e+19, "conduction_bottom_at": "Γ", "distance_to_the_next_conduction_band_eV": 0.67, "hole_mass_mₑ": 0.71, "hole_masses_by_direction_mₑ": {"at 8° from a": 0.37, "along b": 0.98, "at 8° from the normal to the ab plane": 1.9}, "hole_density_of_states_mass_mₑ": 1.1, "effective_density_of_valence_states_at_300_K_per_cm3": 2.7e+19, "valence_top_at": "zone-boundary point k = (0.5, 0, 0)", "distance_to_the_next_valence_band_eV": 0.66}, "ground_state": {"method": "r²SCAN+rVV10", "program": "dft", "energy_above_hull_meV_per_atom": 0, "magnetic_order": "none"}, "notes_on_the_results": {"notes": ["The remaining notes are on the crystal's structure and ground state.", "Spin–orbit coupling narrows the gap in r²SCAN+rVV10 little, if at all. In our tests on such compounds of Pb, Bi or Po, that gap was typically 20 to 30% narrower than HSE06's, which may itself be too wide."]}, "run_times": {"this_property": ["r²SCAN+rVV10 single point with band energies (8 atoms, 36 k-points, bands at 64 k-points): 14 s on 4 vCPUs (Intel Xeon).", "r²SCAN+rVV10 single point with band energies, 5 runs (8 atoms, 36 k-points): from 7 s (bands at 127 k-points) to 15 s (bands at 320 k-points) on 16 vCPUs (Intel Xeon), summing to 52 s.", "BoltzTraP2, band interpolation and Boltzmann transport (8 atoms, 2 bands, 691 irreducible k-points): 30 s on 4 vCPUs (AMD EPYC).", "Together these used 17 vCPU-minutes."]}}